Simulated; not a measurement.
{"formula": "Na3Np2NbN6", "space_group": "P-1", "property": "orbital make-up of the electronic states", "method": {"name": "r²SCAN, with Löwdin's projections of the states", "program": "our DFT code", "known_error": "In our tests on 61 crystals, our DFT code and VASP agreed within 0.05 eV on a centre and 1 point on a share nine times in ten, but another choice of orbitals often changes a share by 10 to 60% of itself, and typically moves a centre by 0.1 eV, or by 0.3 for an early metal's d and 0.7 for a metal's p."}, "notes": ["Our DFT code projects the states on free atoms' orbitals, made orthogonal by Löwdin's method, and our own script averages over energy, so counts and shares are approximate.", "A shell's centre is the mean energy of the middle 80% of its filled states, over all its element's atoms, and its marks are the means around their 10% and 90% points. Its count includes its share of the bonds, so a formally empty shell has one too.", "What a shell has below the lowest energy that is counted, as in the 2s bands of N, O and F, is left out, so its count can be short.", "Energies are from the valence-band top, and states are counted down to −12 eV. A shell may have gaps between its marks, so its centre is a mean and needn't be a level. Weight in a distant band can pull a mark far out, and the centre too.", "In reality the 5f states of Np are much changed by spin–orbit coupling and by correlation, which are left out, so their figures are only a rough guide.", "The shares of the highest filled and the lowest empty state are means over any states that are degenerate with them. Those within 0.3 eV can differ, since a flatter band nearby can outweigh that state.", "The rest of the states lies in shells that aren't named, such as most elements' outer s, or in no orbital, as between the atoms. Most metals' empty p shells aren't projected on, so their neighbours' counts and shares take in part of that weight.", "The d shell of Np is wide enough to take in part of the neighbours' states, so its weight in the filled states can be too high.", "The remaining notes are on the crystal's structure and ground state.", "A partly filled 5f shell has several states in r²SCAN, and a calculation can end in one that is up to 0.1 eV per atom above the lowest, with another gap and another ranking of the magnetic orders. An order of the 5f electrons can distort a crystal far more here than it really does: in our tests it strained a cubic one by 3.5%.", "The ground state's moments on neptunium are the spins alone, without the orbital moments that spin–orbit coupling brings. The real moments on neptunium, and their order, may be quite different, or they may vanish.", "r²SCAN puts the filled 5f levels of neptunium too high and the empty ones too low, so the real gap may be much wider than r²SCAN's.", "With spin–orbit coupling a gap in r²SCAN is usually too narrow, so it needn't be nearer the real one than the gap without.", "r²SCAN can choose the wrong magnetic order, or give one to a crystal that really has none."], "caution": "The crystal's structure or ground state is in some doubt; see the notes after the results.", "structure": {"cell": {"a": 5.848, "b": 6.82, "c": 9.009, "alpha": 77.61, "beta": 78.4, "gamma": 72.49}, "sites": [["Na", "2i", 0.2402, 0.4214, 0.078], ["Na", "2i", 0.2498, 0.7432, 0.7543], ["Na", "2i", 0.2558, 0.0849, 0.4143], ["Np", "2i", 0.2468, 0.5854, 0.4152], ["Np", "2i", 0.2539, 0.9198, 0.0811], ["Nb", "2i", 0.2533, 0.2398, 0.739], ["N", "2i", 0.0029, 0.1202, 0.6848], ["N", "2i", 0.0251, 0.5282, 0.6587], ["N", "2i", 0.0318, 0.2019, 0.9826], ["N", "2i", 0.47, 0.2788, 0.5324], ["N", "2i", 0.479, 0.6381, 0.1783], ["N", "2i", 0.4789, 0.9545, 0.85]], "relaxed_in": "r²SCAN", "starting_structure": "a calculated one from the Alexandria database"}, "values": {"filled_shells": {"Np 6d": {"electrons_per_atom": 1.8, "centre_eV": -3.82, "lower_mark_eV": -5.0, "upper_mark_eV": -2.1}, "Np 5f": {"electrons_per_atom": 3.8, "centre_eV": -1.47, "lower_mark_eV": -3.3, "upper_mark_eV": -0.2}, "Nb 4d": {"electrons_per_atom": 2.9, "centre_eV": -3.85, "lower_mark_eV": -4.9, "upper_mark_eV": -1.9}, "N 2p": {"electrons_per_atom": 3.9, "centre_eV": -3.06, "lower_mark_eV": -4.7, "upper_mark_eV": -1.5}}, "shares_within_0.3_eV_of_the_valence_band_top_percent": {"Np 5f": 79, "N 2p": 10, "Nb 4d": 5, "Np 6d": 3, "the rest": 3}, "shares_within_0.3_eV_of_the_conduction_band_bottom_percent": {"Np 5f": 62, "Nb 4d": 17, "N 2p": 13, "Np 6d": 4, "the rest": 4}, "shares_of_the_highest_filled_state_percent": {"Np 5f": 74, "N 2p": 10, "Nb 4d": 7, "Np 6d": 6, "the rest": 4}, "shares_of_the_lowest_empty_state_percent": {"Np 5f": 52, "Nb 4d": 22, "N 2p": 15, "Np 6d": 5, "the rest": 5}}, "ground_state": {"method": "r²SCAN", "program": "our DFT code", "energy_above_hull_meV_per_atom": 9, "magnetic_order": "antiferromagnetic"}, "notes_on_the_results": {"notes": ["The remaining notes are on the crystal's structure and ground state.", "The crystal's relaxation began in space group C2/m with 12 atoms in the primitive cell, and didn't keep that symmetry.", "Against the structure on which the magnetic orders were first compared, the lowest one's relaxation strains the crystal by up to 1.8% and shifts atoms by up to 0.13 Å.", "The ground state's band edges weren't searched for again with spin–orbit coupling, so its gap with that may be too wide."]}, "run_times": {"this_property": ["Our DFT code, r²SCAN single point with density of states, with its SCF unconverged (48 atoms, 60 k-points, 315-point k-mesh for the density of states, spin-polarised): 6.8 min on 16 vCPUs (AMD EPYC).", "Our DFT code, r²SCAN single point with density of states (48 atoms, 60 k-points, 315-point k-mesh for the density of states, spin-polarised): 28 min on 32 vCPUs (Intel Xeon).", "Together these used 17 vCPU-hours."]}}